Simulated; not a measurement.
{"material": "amorphous SiO₂/largely crystalline HfO₂ with an oxide layer of Hg, at 3.6×10¹⁴ cations/cm²", "family": "thinner and thicker dipole layers between amorphous silica and largely crystalline hafnia", "design": {"dopant": "Hg", "codopant": null, "share": 50, "cations": 4}, "added_cations_1e14_per_cm2": {"Hg": 3.63}, "method": "Learned potentials made this structure. NEP89 quenched the two films, and PET-MAD relaxed them, and then, with every mass set to 25 u, melted the middle of the stack at 5000 K, held it at 3200 K for 4.5 ps, cooled it to 1400 K in 9 ps and then to 100 K, and relaxed it. r²SCAN at 500 eV (PAW, Γ point, dipole correction) then relaxed it for up to 12 steps, towards 0.12 eV/Å. Atoms tagged 0 stayed where the potentials put them, and those tagged 2 moved as one body. The undoped stacks' and crystalline oxides' values were calculated beforehand in the DFT code, with the same PAW files. A threshold shift is the vacuum step of a blank, which is the same stack with a layer of HfO₂, less this stack's. The blank's layer has as many cations as this one. What HSE06 adds to the blank is taken from a blank with eight. No cell was tested for whether bonds still join the silica to the hafnia.", "check_against_measurements": "At this dose the method failed its check. With La, Al and Y, mean shifts from the blank were 0.165 V off, where predicting no shift gives 0.166, though the three came out in the measured order. From the stack with no layer, which wasn't the check's zero, they were 0.05 V off. The measured values were interpolated or scaled from other doses, and the other elements and quantities are unchecked at this one. No measured shift was compared for Hg.", "limits": "There is no silicon channel, gate metal or fixed charge, and the layer was put at the interface by hand. The potentials have no explicit long-range electrostatics. PET-MAD's energies favour large dipoles more than r²SCAN's do, so it probably exaggerates differences between layers. The slab's free faces can set its gap. The melt's height is fixed by an assumed volume for each oxide, which the added thickness mostly repeats.", "note": "This is one small glass. Its step scatters from glass to glass by 0.6 to 1.2 V, depending on the layer, so only the mean of many is a prediction. A state's shares are as the DFT code divides it among the atoms, and another division would give other shares.", "zero_of_the_shifts": "The blank only adds HfO₂ to HfO₂, which should shift nothing, yet its vacuum step lies 0.21 ± 0.05 V from that of the stack with no layer, for an unknown cause. So the zero of these shifts is unsure by about that much, and those from the blank were mostly more negative than the measured ones.", "threshold_shift_of_all_cells_V": {"mean": -0.625, "standard_error": 0.087, "cells": 96, "mean_from_the_stack_with_no_layer": -0.365}, "r2SCAN": {"vacuum_step_hafnia_less_silica_eV": -1.371, "slab_gap_eV": 3.272, "highest_filled_state_shares": {"O": 0.79, "Si": 0.0, "Hf": 0.04, "Hg": 0.16}, "lowest_empty_state_shares": {"O": 0.52, "Si": 0.02, "Hf": 0.08, "Hg": 0.38}, "threshold_shift_V": -0.0, "largest_force_left_eV_per_angstrom": 0.039, "dopants": {"Hg": {"effective_coordination_number": 3.04, "oxygen_bond_angstrom": 2.127, "share_of_its_oxygens_on_Si": 0.31, "share_of_its_oxygens_on_Hf": 0.92}}, "Si_O_Si_bridges": 42, "oxygens_on_one_Si": 12, "O_O_bonds": 0}, "structure_from_the_learned_potentials": {"cell_angstrom": [10.5, 10.5, 28.0], "elements": "O O O O O O O O O Si O O Si Si O Si Si Si O O O O O O O Si O O O O O Si O O O O O O O O O O Si Si Si O Si O O O Si O O O Si Si O O Si Si Si O Si O Si Si O O Si O Si Si O Hf O O O O O O O Hf Hf O O O Hf Hf O Hf O O O Hf Hf O Hf O O O Hf O O O O O O Hf O O O O Hf O O Hf O Hf Hf O O O O Hf O Hf O O O O O Hf O Hf Hf O Hf Hf O Hf O Hf O O Hg O Hg O Hg O Hg O", "tags": "10010001001010111010110111011000110111100011001000000010111011111011000022212112122111212112221111111212121121222111112212211211122222122122212211111111", "positions_angstrom": [[2.033, 2.262, 10.463], [7.977, 2.748, 6.978], [0.426, 9.484, 7.561], [6.996, 2.08, 19.053], [2.584, 2.646, 5.851], [4.185, 0.449, 6.312], [9.515, 9.741, 5.374], [1.454, 5.604, 9.861], [2.039, 4.202, 7.877], [7.746, 1.691, 8.174], [2.741, 6.79, 11.719], [6.371, 1.012, 7.717], [3.146, 1.774, 9.378], [0.568, 9.525, 5.934], [6.409, 3.917, 16.981], [5.109, 4.576, 9.601], [1.551, 5.749, 11.447], [9.56, 9.828, 8.348], [6.267, 10.227, 10.475], [1.297, 8.131, 5.437], [8.454, 6.04, 10.352], [3.856, 0.384, 9.877], [8.597, 4.931, 5.737], [0.287, 9.963, 12.312], [7.453, 2.067, 9.729], [1.717, 2.737, 11.996], [0.085, 3.268, 6.349], [8.366, 6.124, 13.177], [5.084, 5.481, 11.032], [8.351, 9.051, 7.593], [9.152, 0.88, 8.178], [5.559, 10.349, 6.97], [6.517, 2.994, 14.474], [0.11, 6.278, 11.918], [2.138, 6.81, 7.612], [9.897, 9.35, 9.828], [8.799, 8.232, 11.821], [6.506, 1.808, 12.159], [0.149, 2.47, 12.491], [9.245, 4.48, 8.321], [2.243, 1.184, 8.003], [7.773, 6.522, 7.688], [9.024, 6.625, 11.768], [4.36, 6.93, 11.48], [9.147, 3.828, 6.812], [1.614, 5.299, 5.554], [6.605, 1.537, 13.758], [8.038, 7.598, 5.351], [1.598, 0.23, 5.601], [6.657, 4.666, 8.948], [1.607, 3.85, 6.359], [4.051, 5.562, 8.871], [10.165, 6.702, 6.717], [6.602, 9.758, 5.83], [7.16, 1.006, 10.925], [1.216, 6.734, 6.277], [2.476, 1.808, 13.081], [4.734, 7.376, 12.981], [4.924, 9.644, 9.768], [2.69, 1.112, 6.434], [5.517, 3.615, 15.602], [4.27, 2.608, 15.77], [9.541, 9.613, 11.376], [4.573, 8.209, 10.462], [8.509, 10.227, 15.128], [8.066, 5.465, 8.868], [4.354, 3.042, 9.454], [8.542, 0.366, 11.418], [8.619, 6.443, 6.315], [5.19, 9.317, 8.202], [2.451, 5.576, 8.625], [8.099, 9.102, 5.981], [5.585, 3.882, 20.832], [4.115, 7.383, 22.219], [2.82, 2.136, 22.594], [2.155, 0.857, 16.801], [5.262, 9.132, 22.644], [6.771, 5.761, 18.916], [0.354, 6.617, 14.791], [8.115, 3.884, 20.642], [4.128, 2.313, 18.664], [6.702, 5.632, 21.122], [1.451, 2.135, 21.119], [10.076, 0.311, 18.112], [9.344, 4.909, 15.793], [0.286, 2.018, 15.214], [1.452, 9.134, 21.117], [8.86, 6.757, 15.083], [0.013, 2.132, 22.646], [2.866, 3.783, 18.565], [4.599, 7.695, 17.462], [2.82, 9.137, 22.591], [2.819, 5.638, 22.593], [4.115, 0.382, 22.222], [7.824, 3.859, 18.45], [7.303, 6.834, 16.55], [0.382, 5.683, 17.197], [2.455, 10.021, 14.408], [1.385, 3.897, 17.073], [4.049, 5.363, 18.335], [3.215, 0.571, 18.519], [2.865, 7.384, 20.634], [4.514, 10.456, 17.144], [5.26, 5.632, 22.644], [9.107, 2.613, 17.694], [8.07, 5.635, 22.598], [1.948, 4.341, 12.137], [3.874, 0.675, 15.48], [0.335, 3.885, 20.832], [7.416, 9.102, 18.904], [0.336, 7.385, 20.831], [0.014, 9.134, 22.644], [9.366, 7.384, 22.224], [8.076, 0.88, 14.06], [9.304, 5.429, 18.489], [5.522, 6.01, 17.089], [9.629, 7.5, 17.026], [0.448, 2.005, 17.193], [4.114, 3.882, 22.222], [8.115, 0.384, 20.64], [2.181, 9.159, 18.941], [8.071, 2.136, 22.599], [8.117, 7.383, 20.64], [0.853, 0.72, 13.777], [1.576, 5.653, 19.008], [6.702, 2.134, 21.124], [1.569, 2.102, 19.017], [8.044, 8.726, 14.587], [5.476, 0.496, 14.253], [2.865, 0.384, 20.636], [5.587, 0.384, 20.832], [9.368, 0.383, 22.223], [0.336, 0.384, 20.828], [1.45, 5.636, 21.118], [3.001, 7.266, 18.503], [5.262, 2.133, 22.649], [6.703, 9.134, 21.122], [8.124, 0.484, 18.418], [5.589, 7.383, 20.831], [9.365, 3.883, 22.226], [8.071, 9.136, 22.597], [8.159, 7.243, 18.418], [2.862, 3.884, 20.638], [0.012, 5.634, 22.647], [6.318, 8.236, 13.687], [1.789, 7.156, 16.943], [9.952, 3.838, 14.05], [7.8, 0.073, 16.512], [0.672, 9.198, 17.104], [5.006, 5.141, 15.368], [1.652, 8.116, 14.41], [10.12, 10.023, 15.101]]}, "structure_after_r2SCAN": {"cell_angstrom": [10.5, 10.5, 28.0], "elements": "O O O O O O O O O Si O O Si Si O Si Si Si O O O O O O O Si O O O O O Si O O O O O O O O O O Si Si Si O Si O O O Si O O O Si Si O O Si Si Si O Si O Si Si O O Si O Si Si O Hf O O O O O O O Hf Hf O O O Hf Hf O Hf O O O Hf Hf O Hf O O O Hf O O O O O O Hf O O O O Hf O O Hf O Hf Hf O O O O Hf O Hf O O O O O Hf O Hf Hf O Hf Hf O Hf O Hf O O Hg O Hg O Hg O Hg O", "tags": "10010001001010111010110111011000110111100011001000000010111011111011000022212112122111212112221111111212121121222111112212211211122222122122212211111111", "positions_angstrom": [[2.047, 2.244, 10.439], [7.977, 2.748, 6.978], [0.426, 9.484, 7.561], [7.37, 1.799, 19.052], [2.584, 2.646, 5.851], [4.185, 0.449, 6.312], [9.515, 9.741, 5.374], [1.508, 5.584, 9.893], [2.039, 4.202, 7.877], [7.746, 1.691, 8.174], [2.812, 6.714, 11.792], [6.371, 1.012, 7.717], [3.166, 1.76, 9.371], [0.568, 9.525, 5.934], [6.711, 3.614, 17.022], [5.111, 4.569, 9.59], [1.609, 5.692, 11.481], [9.56, 9.828, 8.348], [6.301, 10.191, 10.454], [1.297, 8.131, 5.437], [8.484, 6.006, 10.358], [3.879, 0.375, 9.875], [8.597, 4.931, 5.737], [0.379, 9.846, 12.231], [7.453, 2.054, 9.733], [1.782, 2.647, 11.997], [0.085, 3.268, 6.349], [8.492, 6.023, 13.19], [5.116, 5.459, 11.022], [8.351, 9.051, 7.593], [9.152, 0.88, 8.178], [5.559, 10.349, 6.97], [6.882, 2.679, 14.568], [0.182, 6.285, 11.907], [2.138, 6.81, 7.612], [9.913, 9.245, 9.785], [8.824, 8.177, 11.827], [6.658, 1.677, 12.212], [0.244, 2.303, 12.527], [9.245, 4.48, 8.321], [2.243, 1.184, 8.003], [7.773, 6.522, 7.688], [9.086, 6.568, 11.774], [4.418, 6.905, 11.496], [9.147, 3.828, 6.812], [1.614, 5.299, 5.554], [6.878, 1.268, 13.765], [8.038, 7.598, 5.351], [1.598, 0.23, 5.601], [6.657, 4.666, 8.948], [1.607, 3.85, 6.359], [4.051, 5.562, 8.871], [10.165, 6.702, 6.717], [6.602, 9.758, 5.83], [7.228, 0.944, 10.901], [1.216, 6.734, 6.277], [2.615, 1.682, 12.992], [4.866, 7.34, 12.977], [4.938, 9.627, 9.775], [2.69, 1.112, 6.434], [5.837, 3.316, 15.639], [4.572, 2.324, 15.763], [9.595, 9.528, 11.335], [4.572, 8.198, 10.479], [8.785, 9.949, 15.101], [8.066, 5.465, 8.868], [4.365, 3.035, 9.437], [8.634, 0.308, 11.315], [8.619, 6.443, 6.315], [5.19, 9.317, 8.202], [2.451, 5.576, 8.625], [8.099, 9.102, 5.981], [5.988, 3.594, 20.824], [4.519, 7.094, 22.211], [3.223, 1.847, 22.586], [2.468, 0.547, 16.792], [5.665, 8.844, 22.637], [7.134, 5.473, 18.914], [0.646, 6.352, 14.787], [8.518, 3.595, 20.634], [4.472, 2.022, 18.63], [7.105, 5.344, 21.115], [1.854, 1.847, 21.111], [10.433, 0.022, 18.093], [9.604, 4.659, 15.8], [0.572, 1.716, 15.216], [1.856, 8.846, 21.109], [9.147, 6.525, 15.085], [0.417, 1.844, 22.638], [3.223, 3.498, 18.552], [4.936, 7.406, 17.442], [3.224, 8.849, 22.584], [3.222, 5.35, 22.585], [4.519, 0.094, 22.214], [8.176, 3.576, 18.448], [7.636, 6.557, 16.566], [0.724, 5.4, 17.168], [2.707, 9.809, 14.32], [1.727, 3.616, 17.053], [4.406, 5.084, 18.358], [3.559, 0.28, 18.506], [3.269, 7.096, 20.627], [4.82, 10.159, 17.097], [5.664, 5.343, 22.637], [9.46, 2.342, 17.684], [8.473, 5.347, 22.59], [1.956, 4.263, 12.159], [4.149, 0.397, 15.46], [0.738, 3.596, 20.825], [7.787, 8.824, 18.899], [0.74, 7.096, 20.824], [0.417, 8.846, 22.637], [9.77, 7.095, 22.217], [8.338, 0.557, 13.987], [9.662, 5.155, 18.469], [5.868, 5.722, 17.1], [9.969, 7.244, 17.027], [0.79, 1.735, 17.175], [4.518, 3.593, 22.215], [8.519, 0.096, 20.632], [2.543, 8.872, 18.946], [8.475, 1.848, 22.592], [8.52, 7.094, 20.632], [1.082, 0.483, 13.719], [1.93, 5.369, 18.987], [7.106, 1.846, 21.117], [1.934, 1.819, 19.002], [8.259, 8.448, 14.648], [5.749, 0.218, 14.238], [3.268, 0.096, 20.628], [5.991, 0.096, 20.824], [9.771, 0.094, 22.215], [0.74, 0.096, 20.82], [1.854, 5.347, 21.111], [3.345, 6.978, 18.487], [5.665, 1.845, 22.641], [7.107, 8.845, 21.114], [8.49, 0.208, 18.405], [5.993, 7.095, 20.823], [9.769, 3.595, 22.218], [8.474, 8.848, 22.589], [8.518, 6.96, 18.416], [3.266, 3.596, 20.63], [0.416, 5.346, 22.639], [6.519, 8.034, 13.722], [2.126, 6.88, 16.926], [10.112, 3.557, 14.112], [8.129, -0.143, 16.495], [1.022, 8.924, 17.076], [5.352, 4.845, 15.379], [1.912, 7.888, 14.396], [10.387, 9.726, 15.034]]}, "run_times": ["melt and quench of 2 cells with the learned potential PET-MAD, 64 runs (152 atoms): 1,968 to 5,319 s each on 4 vCPUs (AMD EPYC, Intel Xeon).", "r²SCAN relaxation, 122 runs (152 atoms): 125 to 1,780 s each on 16 vCPUs (AMD EPYC, Intel Xeon).", "HSE06 single point, 4 runs (152 atoms): 335 to 426 s each on 16 vCPUs (AMD EPYC)."]}